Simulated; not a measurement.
{"formula": "AlCr5S8", "space_group": "F-43m", "property": "orbital make-up of the electronic states", "method": {"name": "r²SCAN, with Löwdin's projections of the states", "program": "our DFT code", "known_error": "In our tests on 61 crystals, our DFT code and VASP agreed within 0.05 eV on a centre and 1 point on a share nine times in ten, but another choice of orbitals often changes a share by 10 to 60% of itself, and typically moves a centre by 0.1 eV, or by 0.3 for an early metal's d and 0.7 for a metal's p."}, "notes": ["Our DFT code projects the states on free atoms' orbitals, made orthogonal by Löwdin's method, and our own script averages over energy, so counts and shares are approximate.", "A shell's centre is the mean energy of the middle 80% of its filled states, over all its element's atoms, and its marks are the means around their 10% and 90% points. Its count includes its share of the bonds, so a formally empty shell has one too.", "Energies are from the valence-band top, and states are counted down to −17 eV. A shell may have gaps between its marks, so its centre is a mean and needn't be a level. Weight in a distant band can pull a mark far out, and the centre too.", "The shares of the highest filled and the lowest empty state are means over any states that are degenerate with them. Those within 0.3 eV can differ, since a flatter band nearby can outweigh that state.", "The rest of the states lies in shells that aren't named, such as most elements' outer s, or in no orbital, as between the atoms. Most metals' empty p shells aren't projected on, so their neighbours' counts and shares take in part of that weight.", "The remaining notes are on the crystal's structure and ground state.", "r²SCAN can choose the wrong magnetic order, or give one to a crystal that really has none."], "caution": "The crystal's structure or ground state is in some doubt; see the notes after the results.", "values": {"filled_shells": {"Al 3p": {"electrons_per_atom": 1.6, "centre_eV": null, "lower_mark_eV": null, "upper_mark_eV": -2.9}, "Cr 3d": {"electrons_per_atom": 4.7, "centre_eV": -2.52, "lower_mark_eV": -5.6, "upper_mark_eV": -0.6}, "S 3p": {"electrons_per_atom": 4.7, "centre_eV": -3.89, "lower_mark_eV": -5.9, "upper_mark_eV": -1.9}}, "shares_within_0.3_eV_of_the_valence_band_top_percent": {"Cr 3d": 69, "S 3p": 21, "Al 3p": 1, "the rest": 9}, "shares_within_0.3_eV_of_the_conduction_band_bottom_percent": {"Cr 3d": 60, "S 3p": 16, "Al 3p": 6, "the rest": 18}, "shares_of_the_highest_filled_state_percent": {"Cr 3d": 70, "S 3p": 21, "the rest": 9}, "shares_of_the_lowest_empty_state_percent": {"Cr 3d": 60, "S 3p": 5, "the rest": 35}, "other_spins_edge_below_the_valence_band_top_eV": 1.48, "other_spins_edge_above_the_conduction_band_bottom_eV": 0.14, "top_and_bottom_have_opposite_spins": true}, "structure": {"cell": {"a": 10.056}, "sites": [["Al", "4a", 0, 0, 0], ["Cr", "4c", 0.25, 0.25, 0.25], ["Cr", "16e", 0.6222, 0.6222, 0.6222], ["S", "16e", 0.3853, 0.3853, 0.3853], ["S", "16e", 0.8683, 0.8683, 0.8683]], "relaxed_in": "r²SCAN", "starting_structure": "a calculated one from the Open Quantum Materials Database"}, "ground_state": {"method": "r²SCAN", "program": "our DFT code", "energy_above_hull_meV_per_atom": 0, "magnetic_order": "ferromagnetic"}, "notes_on_the_results": {"notes": ["Part of Al 3p lies far down, among the s bands, which pull its lower mark down to −13.9 eV, and can pull its centre too, which comes out at −7.83 eV, so neither is given as a value.", "The remaining notes are on the crystal's structure and ground state.", "Without a U, the gap in r²SCAN of a compound with moments on an open d shell can be several times too narrow."]}, "run_times": {"this_property": ["Our DFT code, r²SCAN single point with density of states (14 atoms, 5×5×5 k-mesh, 10×10×10 k-mesh for the density of states, spin-polarised): 30 s on 16 vCPUs (AMD EPYC)."]}}